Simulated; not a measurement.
{"formula": "MgAl2Te4", "space_group": "I-42m", "property": "band gap", "method": {"name": "HSE06, without phonons or spin–orbit coupling, but for the values that name the coupling", "program": "dft", "known_error": "In our tests on 150 semiconductors to which it gave 1 to 4 eV, HSE06 missed the measured gap by 0.3 eV on average, and was up to about 1 eV too narrow in ionic ones."}, "notes": ["HSE06's band edges were sought on its k-mesh, at points where the ground state's bands lie at or near their edges, and where its own levels pointed to a narrower gap. So a place that symmetry doesn't fix is usually taken from those bands, and is only rough.", "The change that spin–orbit coupling makes to the gap is from HSE06 made self-consistent with it.", "In our tests on 16 gaps under 4 eV, HSE06 with the coupling was 0.2 eV narrower than measured on average, and it can be 1 eV narrower in an ionic crystal.", "Coordinates of k are in the reciprocal axes of the conventional cell."], "caution": "The crystal's structure or ground state is in some doubt; see the notes after the results.", "structure": {"cell": {"a": 5.959, "c": 12.593}, "sites": [["Mg", "2a", 0, 0, 0], ["Al", "4d", 0, 0.5, 0.25], ["Te", "8i", 0.2279, 0.2279, 0.3759]], "relaxed_in": "r²SCAN+rVV10", "starting_structure": "a calculated one from the Alexandria database"}, "values": {"band_gap_eV": 2.27, "gap_type": "indirect, but nearly direct", "valence_top_at": "near k = (0.2, 0.2, 0)", "conduction_bottom_at": "Γ", "least_direct_gap_eV": 2.29, "least_direct_gap_at": "Γ", "band_gap_with_spin_orbit_eV": 2.02, "gap_type_with_spin_orbit": "direct, or nearly so", "least_direct_gap_with_spin_orbit_eV": 2.02}, "ground_state": {"method": "r²SCAN+rVV10", "program": "dft", "energy_above_hull_meV_per_atom": 17, "band_gap_eV": 1.95, "band_gap_with_spin_orbit_eV": 1.73, "magnetic_order": "none"}, "notes_on_the_results": {"notes": ["At their nearest, the two edges' k-points lie 0.30 Å⁻¹ apart.", "The remaining notes are on the crystal's structure and ground state.", "The crystal lies 17 meV per atom above another structure of this formula, one built by analogy with a form of ZnAl₂Te₄, in space group I-4."]}, "run_times": {"this_property": ["HSE06 single point with band energies, 2 runs (7 atoms): 8 s (16 k-points, bands at 1 k-point) and 21 s (75 k-points, bands at 6 k-points) on 16 vCPUs (AMD EPYC).", "HSE06+SOC single point with band energies (7 atoms, 16 k-points, bands at 1 k-point): 35 s on 16 vCPUs (AMD EPYC).", "Together these used 17 vCPU-minutes."]}}